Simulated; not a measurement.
{"formula": "SrZnNi(PO4)2", "space_group": "P-1", "property": "band gap", "method": {"name": "HSE06, without phonons or spin–orbit coupling", "program": "dft", "known_error": "In our tests on 44 magnetic insulators of 3d metals, HSE06 missed the measured gap, mostly an edge of absorption, by 0.7 eV on average, and was usually too wide."}, "notes": ["Whether the gap is direct is judged in the zone of the magnetic cell, which is twice as large as the crystal's primitive cell and folds its bands.", "Excitations within a partly filled d shell can absorb light far below this gap.", "The remaining notes are on the crystal's structure and ground state.", "r²SCAN+U can choose the wrong magnetic order, or give one to a crystal that really has none."], "values": {"band_gap_eV": 5.48, "gap_type": "direct", "least_direct_gap_eV": 5.48, "sizes_of_the_largest_moments_within_atomic_spheres_μB": {"Ni": 1.72}}, "structure": {"cell": {"a": 5.419, "b": 6.842, "c": 9.264, "alpha": 110.65, "beta": 101.73, "gamma": 97.95}, "sites": [["Sr", "2i", 0.2551, 0.2016, 0.4491], ["Zn", "2i", 0.4866, 0.3859, 0.144], ["Ni", "2i", 0.1381, 0.8534, 0.0607], ["P", "2i", 0.1003, 0.5758, 0.2636], ["P", "2i", 0.343, 0.0223, 0.8017], ["O", "2i", 0.122, 0.4096, 0.1017], ["O", "2i", 0.1211, 0.9523, 0.8686], ["O", "2i", 0.1591, 0.8005, 0.263], ["O", "2i", 0.1721, 0.4734, 0.7126], ["O", "2i", 0.2394, 0.9993, 0.6312], ["O", "2i", 0.3043, 0.5525, 0.3937], ["O", "2i", 0.451, 0.1171, 0.1936], ["O", "2i", 0.5015, 0.2526, 0.92]], "relaxed_in": "r²SCAN+U (U = 2.4 eV on Ni)", "starting_structure": "a calculated one from the Open Quantum Materials Database"}, "ground_state": {"method": "r²SCAN+U", "program": "dft", "energy_above_hull_meV_per_atom": 3, "band_gap_eV": 4.18, "magnetic_order": "antiferromagnetic"}, "run_times": {"this_property": ["HSE06 single point with band energies (52 atoms, 12 k-points, bands at 4 k-points, spin-polarised): 89 s on 32 vCPUs (AMD EPYC)."]}}